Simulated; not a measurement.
{"series": "On δ-ZnCl₂(100), one Zn atom takes one CH₃ after another", "what_changes": "their number", "about": "These values are gathered from the members' own records, and the series may have further members that aren't given here. A pair of members is compared in the methods that have both. The methods disagree on it if two put it in opposite orders, each by more than any stated margin, and it's otherwise too close to tell if one is within that margin. Signs are counted likewise. A percentage is null where the mean size is within the margin. Agreement between methods doesn't show that they're right.", "quantities": [{"quantity": "the energy to take up the last ligand from its acid, in eV", "methods_and_checks": ["A model of a step in thermal atomic layer etching. Materials and reagents are varied systematically, so this pair needn't be a known or workable etch. Each value is the energy of its equation's right side less the left, so a large positive one is a very unfavourable step. What isn't in square brackets is a gas. Each gas is the one written molecule, though some would condense or form dimers, as those of Al and Ga do strongly. Plane-wave PAW DFT, with no zero-point terms. Learned potentials proposed the structures, r²SCAN+rVV10 converged them, and any other method is a single point on those. RPBE has no dispersion term, so can put a state that dispersion binds, as it does a large adsorbed molecule, far too high. This sort missed our check against the temperatures at which chlorosilanes and TiCl₄ begin to etch fluoride powders, which tests only an order. Over 17 cases, the energy of an atom's whole removal from one flat face in r²SCAN+rVV10 put 28 of 38 like pairs (74%) in the measured order, where the mark was 75% and chance gives 50%. Those cases rest on seven slabs, and no other ligand or sort of surface was tested. With two or more ligands on the atom, one search alone can miss a far lower form. "], "members": [{"member": "1", "note": "[surface] + CH₄ → [Zn with 1 CH₃] + HCl. By a learned potential, the surface with 1 CH₃ on its Zn atom and 1 Cl fewer is metastable by about 0.3 eV.", "r²SCAN+rVV10": 2.19, "HSE06-D3(BJ)": 2.21, "rev-vdW-DF2": 2.1, "RPBE": 2.14, "ωB97M-V": 2.21}, {"member": "2", "note": "[Zn with 1 CH₃] + CH₄ → [Zn with 2 CH₃] + HCl. By a learned potential, the surface with 2 CH₃ on its Zn atom and 2 Cl fewer is metastable by about 0.4 eV.", "r²SCAN+rVV10": 2.22, "HSE06-D3(BJ)": 2.21, "rev-vdW-DF2": 2.09, "RPBE": 2.18, "ωB97M-V": 2.19}], "agreement": {"margin": 0.03, "all methods but RPBE": {"on_each_member's_sign": {"agree": 2, "disagree": 0}, "on_each_pair's_order": {"agree": 0, "disagree": 0, "too_close_to_tell": 1}}, "all methods": {"on_each_member's_sign": {"agree": 2, "disagree": 0}, "on_each_pair's_order": {"agree": 0, "disagree": 0, "too_close_to_tell": 1}}, "HSE06-D3(BJ) against r²SCAN+rVV10": {"on_each_member's_sign": {"agree": 2, "disagree": 0}, "on_each_pair's_order": {"agree": 0, "disagree": 0, "too_close_to_tell": 1}, "mean_difference": 0.005, "mean_absolute_difference_as_percent_of_the_mean_size": 0.7, "mean_absolute_difference_in_changes_between_members_as_percent_of_their_mean_size": 100.0}, "rev-vdW-DF2 against r²SCAN+rVV10": {"on_each_member's_sign": {"agree": 2, "disagree": 0}, "on_each_pair's_order": {"agree": 0, "disagree": 0, "too_close_to_tell": 1}, "mean_difference": -0.11, "mean_absolute_difference_as_percent_of_the_mean_size": 5.0, "mean_absolute_difference_in_changes_between_members_as_percent_of_their_mean_size": 133.3}, "ωB97M-V against r²SCAN+rVV10": {"on_each_member's_sign": {"agree": 2, "disagree": 0}, "on_each_pair's_order": {"agree": 0, "disagree": 0, "too_close_to_tell": 1}, "mean_difference": -0.005, "mean_absolute_difference_as_percent_of_the_mean_size": 1.1, "mean_absolute_difference_in_changes_between_members_as_percent_of_their_mean_size": 166.7}, "RPBE against r²SCAN+rVV10": {"on_each_member's_sign": {"agree": 2, "disagree": 0}, "on_each_pair's_order": {"agree": 0, "disagree": 0, "too_close_to_tell": 1}, "mean_difference": -0.045, "mean_absolute_difference_as_percent_of_the_mean_size": 2.0, "mean_absolute_difference_in_changes_between_members_as_percent_of_their_mean_size": 33.3}}}, {"quantity": "the energy for the atom to leave with its ligands, in eV", "methods_and_checks": ["A model of a step in thermal atomic layer etching. Materials and reagents are varied systematically, so this pair needn't be a known or workable etch. Each value is the energy of its equation's right side less the left, so a large positive one is a very unfavourable step. What isn't in square brackets is a gas. Each gas is the one written molecule, though some would condense or form dimers, as those of Al and Ga do strongly. Plane-wave PAW DFT, with no zero-point terms. Learned potentials proposed the structures, r²SCAN+rVV10 converged them, and any other method is a single point on those. RPBE has no dispersion term, so can put a state that dispersion binds, as it does a large adsorbed molecule, far too high. This sort missed our check against the temperatures at which chlorosilanes and TiCl₄ begin to etch fluoride powders, which tests only an order. Over 17 cases, the energy of an atom's whole removal from one flat face in r²SCAN+rVV10 put 28 of 38 like pairs (74%) in the measured order, where the mark was 75% and chance gives 50%. Those cases rest on seven slabs, and no other ligand or sort of surface was tested. With two or more ligands on the atom, one search alone can miss a far lower form. "], "members": [{"member": "1", "note": "[Zn with 1 CH₃] → [vacancy] + ZnCl(CH₃). By a learned potential, the surface with 1 CH₃ on its Zn atom and 1 Cl fewer is metastable by about 0.3 eV. In r²SCAN+rVV10 the vacancy can heal by 0.8 eV.", "r²SCAN+rVV10": 1.76, "HSE06-D3(BJ)": 1.77, "rev-vdW-DF2": 1.38, "RPBE": 0.3, "ωB97M-V": 1.66}, {"member": "2", "note": "[Zn with 2 CH₃] → [vacancy] + Zn(CH₃)₂. By a learned potential, the surface with 2 CH₃ on its Zn atom and 2 Cl fewer is metastable by about 0.4 eV. In r²SCAN+rVV10 the vacancy can heal by 0.8 eV.", "r²SCAN+rVV10": 1.28, "HSE06-D3(BJ)": 1.27, "rev-vdW-DF2": 0.93, "RPBE": -0.24, "ωB97M-V": 1.18}], "agreement": {"margin": 0.03, "all methods but RPBE": {"on_each_member's_sign": {"agree": 2, "disagree": 0}, "on_each_pair's_order": {"agree": 1, "disagree": 0}}, "all methods": {"on_each_member's_sign": {"agree": 1, "disagree": 1}, "on_each_pair's_order": {"agree": 1, "disagree": 0}}, "HSE06-D3(BJ) against r²SCAN+rVV10": {"on_each_member's_sign": {"agree": 2, "disagree": 0}, "on_each_pair's_order": {"agree": 1, "disagree": 0}, "mean_difference": 0.0, "mean_absolute_difference_as_percent_of_the_mean_size": 0.7, "mean_absolute_difference_in_changes_between_members_as_percent_of_their_mean_size": 4.2}, "rev-vdW-DF2 against r²SCAN+rVV10": {"on_each_member's_sign": {"agree": 2, "disagree": 0}, "on_each_pair's_order": {"agree": 1, "disagree": 0}, "mean_difference": -0.365, "mean_absolute_difference_as_percent_of_the_mean_size": 24.0, "mean_absolute_difference_in_changes_between_members_as_percent_of_their_mean_size": 6.3}, "ωB97M-V against r²SCAN+rVV10": {"on_each_member's_sign": {"agree": 2, "disagree": 0}, "on_each_pair's_order": {"agree": 1, "disagree": 0}, "mean_difference": -0.1, "mean_absolute_difference_as_percent_of_the_mean_size": 6.6, "mean_absolute_difference_in_changes_between_members_as_percent_of_their_mean_size": 0.0}, "RPBE against r²SCAN+rVV10": {"on_each_member's_sign": {"agree": 1, "disagree": 1}, "on_each_pair's_order": {"agree": 1, "disagree": 0}, "mean_difference": -1.49, "mean_absolute_difference_as_percent_of_the_mean_size": 98.0, "mean_absolute_difference_in_changes_between_members_as_percent_of_their_mean_size": 12.5}}}, {"quantity": "the energy of the whole removal from this site, in eV", "methods_and_checks": ["A model of a step in thermal atomic layer etching. Materials and reagents are varied systematically, so this pair needn't be a known or workable etch. Each value is the energy of its equation's right side less the left, so a large positive one is a very unfavourable step. What isn't in square brackets is a gas. Each gas is the one written molecule, though some would condense or form dimers, as those of Al and Ga do strongly. Plane-wave PAW DFT, with no zero-point terms. Learned potentials proposed the structures, r²SCAN+rVV10 converged them, and any other method is a single point on those. RPBE has no dispersion term, so can put a state that dispersion binds, as it does a large adsorbed molecule, far too high. This sort missed our check against the temperatures at which chlorosilanes and TiCl₄ begin to etch fluoride powders, which tests only an order. Over 17 cases, the energy of an atom's whole removal from one flat face in r²SCAN+rVV10 put 28 of 38 like pairs (74%) in the measured order, where the mark was 75% and chance gives 50%. Those cases rest on seven slabs, and no other ligand or sort of surface was tested. With two or more ligands on the atom, one search alone can miss a far lower form. "], "members": [{"member": "1", "note": "[surface] + CH₄ → [vacancy] + ZnCl(CH₃) + HCl. In r²SCAN+rVV10 the vacancy can heal by 0.8 eV.", "r²SCAN+rVV10": 3.96, "HSE06-D3(BJ)": 3.98, "rev-vdW-DF2": 3.47, "RPBE": 2.44, "ωB97M-V": 3.87}, {"member": "2", "note": "[surface] + 2 CH₄ → [vacancy] + Zn(CH₃)₂ + 2 HCl. In r²SCAN+rVV10 the vacancy can heal by 0.8 eV.", "r²SCAN+rVV10": 5.7, "HSE06-D3(BJ)": 5.69, "rev-vdW-DF2": 5.12, "RPBE": 4.09, "ωB97M-V": 5.58}], "agreement": {"margin": 0.03, "all methods but RPBE": {"on_each_member's_sign": {"agree": 2, "disagree": 0}, "on_each_pair's_order": {"agree": 1, "disagree": 0}}, "all methods": {"on_each_member's_sign": {"agree": 2, "disagree": 0}, "on_each_pair's_order": {"agree": 1, "disagree": 0}}, "HSE06-D3(BJ) against r²SCAN+rVV10": {"on_each_member's_sign": {"agree": 2, "disagree": 0}, "on_each_pair's_order": {"agree": 1, "disagree": 0}, "mean_difference": 0.005, "mean_absolute_difference_as_percent_of_the_mean_size": 0.3, "mean_absolute_difference_in_changes_between_members_as_percent_of_their_mean_size": 1.7}, "rev-vdW-DF2 against r²SCAN+rVV10": {"on_each_member's_sign": {"agree": 2, "disagree": 0}, "on_each_pair's_order": {"agree": 1, "disagree": 0}, "mean_difference": -0.535, "mean_absolute_difference_as_percent_of_the_mean_size": 11.1, "mean_absolute_difference_in_changes_between_members_as_percent_of_their_mean_size": 5.2}, "ωB97M-V against r²SCAN+rVV10": {"on_each_member's_sign": {"agree": 2, "disagree": 0}, "on_each_pair's_order": {"agree": 1, "disagree": 0}, "mean_difference": -0.105, "mean_absolute_difference_as_percent_of_the_mean_size": 2.2, "mean_absolute_difference_in_changes_between_members_as_percent_of_their_mean_size": 1.7}, "RPBE against r²SCAN+rVV10": {"on_each_member's_sign": {"agree": 2, "disagree": 0}, "on_each_pair's_order": {"agree": 1, "disagree": 0}, "mean_difference": -1.57, "mean_absolute_difference_as_percent_of_the_mean_size": 32.4, "mean_absolute_difference_in_changes_between_members_as_percent_of_their_mean_size": 5.2}}}, {"quantity": "the energy of the whole removal from the bulk crystal, in eV", "methods_and_checks": ["A model of a step in thermal atomic layer etching. Materials and reagents are varied systematically, so this pair needn't be a known or workable etch. Each value is the energy of its equation's right side less the left, so a large positive one is a very unfavourable step. What isn't in square brackets is a gas. Each gas is the one written molecule, though some would condense or form dimers, as those of Al and Ga do strongly. Plane-wave PAW DFT, with no zero-point terms. Learned potentials proposed the structures, r²SCAN+rVV10 converged them, and any other method is a single point on those. RPBE has no dispersion term, so can put a state that dispersion binds, as it does a large adsorbed molecule, far too high. This sort missed our check against the temperatures at which chlorosilanes and TiCl₄ begin to etch fluoride powders, which tests only an order. Over 17 cases, the energy of an atom's whole removal from one flat face in r²SCAN+rVV10 put 28 of 38 like pairs (74%) in the measured order, where the mark was 75% and chance gives 50%. Those cases rest on seven slabs, and no other ligand or sort of surface was tested. With two or more ligands on the atom, one search alone can miss a far lower form. "], "members": [{"member": "1", "note": "[Zn's share of the crystal] + CH₄ → ZnCl(CH₃) + HCl.", "r²SCAN+rVV10": 2.99, "HSE06-D3(BJ)": 2.98, "rev-vdW-DF2": 2.56, "RPBE": 1.71, "ωB97M-V": 2.92}, {"member": "2", "note": "[Zn's share of the crystal] + 2 CH₄ → Zn(CH₃)₂ + 2 HCl.", "r²SCAN+rVV10": 4.73, "HSE06-D3(BJ)": 4.69, "rev-vdW-DF2": 4.2, "RPBE": 3.36, "ωB97M-V": 4.62}], "agreement": {"margin": 0.03, "all methods but RPBE": {"on_each_member's_sign": {"agree": 2, "disagree": 0}, "on_each_pair's_order": {"agree": 1, "disagree": 0}}, "all methods": {"on_each_member's_sign": {"agree": 2, "disagree": 0}, "on_each_pair's_order": {"agree": 1, "disagree": 0}}, "HSE06-D3(BJ) against r²SCAN+rVV10": {"on_each_member's_sign": {"agree": 2, "disagree": 0}, "on_each_pair's_order": {"agree": 1, "disagree": 0}, "mean_difference": -0.025, "mean_absolute_difference_as_percent_of_the_mean_size": 0.6, "mean_absolute_difference_in_changes_between_members_as_percent_of_their_mean_size": 1.7}, "rev-vdW-DF2 against r²SCAN+rVV10": {"on_each_member's_sign": {"agree": 2, "disagree": 0}, "on_each_pair's_order": {"agree": 1, "disagree": 0}, "mean_difference": -0.48, "mean_absolute_difference_as_percent_of_the_mean_size": 12.4, "mean_absolute_difference_in_changes_between_members_as_percent_of_their_mean_size": 5.7}, "ωB97M-V against r²SCAN+rVV10": {"on_each_member's_sign": {"agree": 2, "disagree": 0}, "on_each_pair's_order": {"agree": 1, "disagree": 0}, "mean_difference": -0.09, "mean_absolute_difference_as_percent_of_the_mean_size": 2.3, "mean_absolute_difference_in_changes_between_members_as_percent_of_their_mean_size": 2.3}, "RPBE against r²SCAN+rVV10": {"on_each_member's_sign": {"agree": 2, "disagree": 0}, "on_each_pair's_order": {"agree": 1, "disagree": 0}, "mean_difference": -1.33, "mean_absolute_difference_as_percent_of_the_mean_size": 34.3, "mean_absolute_difference_in_changes_between_members_as_percent_of_their_mean_size": 5.2}}}]}